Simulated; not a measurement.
{"formula": "CuGaTe2", "space_group": "I-42d", "property": "point defect", "of": {"defect": "Te vacancy"}, "method": {"name": "DD-RSH-CAM supercell at one k-point, with the atoms held where r²SCAN+rVV10 left them after a search in PBEsol, and corrected for its size", "program": "VASP 6.6.1, with our DFT code for the band gap and the permittivities, and pydefect 0.10.1 for the correction", "known_error": "Seven anion vacancies' levels were 0.2 eV from measured ones on average."}, "notes": ["Charges from +2 to −4 were calculated, in a supercell of 48 atoms whose images lie 11.2 Å apart. There, at one mean-value k-point, away from Γ, VASP relaxed 22 defect structures with PBEsol, and then, with r²SCAN+rVV10, the best at each charge that the defect held. A relaxation stops, often at its first step in the second functional, once it is predicted to gain under 4 meV more in the first or 8 meV in the second, and that gain is counted. One that runs out of steps may have up to 50 meV left. The size correction (after Kumagai and Oba) uses a static permittivity of 13.0 to 13.7 by axis.", "Only the nearest neighbours are listed, so longer bonds may be left out.", "The remaining notes are on the crystal's structure and ground state.", "r²SCAN+rVV10 puts Cu's and Ag's filled d levels too high, so such a compound's gap is typically 0.6 to 1.1 eV too narrow, and can close.", "With spin–orbit coupling a gap in r²SCAN+rVV10 is usually too narrow, so it needn't be nearer the real one than the gap without."], "caution": "Some of these results are doubtful; see the notes after them.", "structure": {"cell": {"a": 5.998, "c": 11.964}, "sites": [["Cu", "4a", 0, 0, 0], ["Ga", "4b", 0, 0, 0.5], ["Te", "8d", 0.2383, 0.25, 0.125]], "relaxed_in": "r²SCAN+rVV10", "starting_structure": "a calculated one from the Materials Project"}, "values": {"host_band_gap_eV": 1.74, "stable_charges": [0, -2], "further_charges_may_be_stable": true, "transition_levels": [{"charges": "0/-2", "above_valence_band_eV": 0.96, "below_conduction_band_eV": 0.78}]}, "ground_state": {"method": "r²SCAN+rVV10", "program": "our DFT code", "energy_above_hull_meV_per_atom": 0, "magnetic_order": "none"}, "notes_on_the_results": {"notes": ["VASP then ran DD-RSH-CAM on six of the defect's structures and on the perfect cell, with the atoms held. Those are the states that were stable in r²SCAN or might become so, and the hybrid hasn't tested any other charge. The valence-band top is the perfect cell's highest level, moved by r²SCAN's step from its k-point to the true top, and the gap of 1.7 eV is DD-RSH-CAM's by our DFT code. These values leave out spin–orbit coupling, which narrows the ground state's gap by 0.19 eV. DD-RSH-CAM's share of exact exchange falls from 100% at short range to 9% at long range, which is the inverse of the crystal's electronic permittivity, and is half way between at 0.4 Å. In our tests DD-RSH-CAM gives Cu₂O its measured gap, but makes those of CuCl, CuBr and CuI 0.5 to 0.8 eV too wide.", "The study in r²SCAN has these doubts. A charge more negative than −2 would be unusual for this defect, and isn't counted. Whether a charge more negative than −2 is stable isn't known, since that turns on an energy that this method can't give. The hybrid ran only on its structures, so a level beside a charge of −4 isn't settled here either.", "As the Fermi level rises through the gap, the defect's charge seems to go from 0 to −2, then −4. (0/−2) lies 0.96 eV above the valence-band top and 0.78 eV below the conduction-band bottom. It takes more than one electron at once, but there the charge −1 lies 0.07 eV higher, so near that a negative U isn't shown. (−2/−4) isn't settled, and came out 1.70 eV above the valence-band top and 0.03 eV below the conduction-band bottom. It takes more than one electron at once (negative U), and there the charge −3 lies 0.16 eV higher. No positive state was found to be stable in the gap (though the crossing (+2/0) lies only 0.01 eV inside the valence band).", "Counting from the valence-band top, the study from r²SCAN+rVV10's energies, in HSE06's gap of 1.4 eV, has (+2/0) at 0.25 eV; (0/−1) at 0.40 eV; (−1/−2) at 0.41 eV; (−2/−4) at 1.37 eV. That puts (+2/0) 1.14 eV, (0/−1) 1.00 eV, (−1/−2) 0.98 eV and (−2/−4) 0.02 eV below HSE06's conduction-band bottom. Not all of that study's levels are settled.", "At a charge of 0, its 2 nearest Cu (at first 2.55 Å away) move about 0.5 Å outwards, and its 2 nearest Ga (at first 2.64 Å away) move about 0.6 Å inwards. At a charge of −2, one Cu atom nearby moves 1.4 Å towards the site, and then has 2 Ga at 2.43 to 2.62 Å and 1 Cu at 2.61 Å, while one other Cu atom moves 0.7 Å towards the site. At a charge of −4, one Cu atom nearby moves 1.9 Å towards the site, and then has 2 Ga at 2.36 Å, 1 Cu at 2.42 Å and 1 Te at 2.56 Å, while one other Cu atom moves 1.0 Å towards the site.", "At a charge of −3, DD-RSH-CAM leaves a force of 0.7 eV/Å, net of any in the perfect cell, on an atom of a localised state that misses being stable by 0.16 eV, so that state might gain up to some tenths of an eV by relaxing.", "That near the conduction-band bottom, and at so high a charge, (−2/−4) may not lie in the gap at all, given the error of the correction for the cell's size. At a charge of −4 the defect has more electrons than its kind usually holds. The extra electrons may be trapped on the host's atoms beside it, and no run shows whether they would be lower if trapped far away.", "The remaining notes are on the crystal's structure and ground state.", "Learned potentials relaxed some other structures of this formula and put them higher, and DFT didn't calculate them, so one may still be lower."]}, "run_times": {"this_property": ["Our DFT code, r²SCAN DFPT permittivity and Born charges with their ground state (8 atoms, 200 k-points, further k-points of its own for the field's response): 4.6 min on 4 vCPUs (Intel Xeon Platinum 8259CL).", "Our DFT code, RPA@r²SCAN dielectric matrix at one q-point with its ground state (8 atoms, 4 k-points, 898 empty bands, 150 eV screening cutoff): 13 s on 16 vCPUs (AMD EPYC).", "Our DFT code, DD-RSH-CAM single point (8 atoms, 75 k-points): 51 s on 16 vCPUs (Intel Xeon).", "Our DFT code, DD-RSH-CAM's screened stand-in single point with band energies (8 atoms, 75 k-points, bands at 2 k-points): 47 s on 16 vCPUs (AMD EPYC).", "Our DFT code, r²SCAN single point, 2 runs (8 atoms): 7 s (75 k-points) and 12 s (200 k-points) on 4 vCPUs (AMD EPYC).", "Our DFT code, r²SCAN single point with band energies, 3 runs (8 atoms): from 9 s (147 k-points, bands at 3 k-points) to 21 s (147 k-points, bands at 70 k-points) on 4 vCPUs (AMD EPYC), summing to 39 s.", "Our DFT code, HSE06 single point with band energies (8 atoms, 75 k-points, bands at 2 k-points): 49 s on 16 vCPUs (AMD EPYC).", "Our DFT code, r²SCAN DFPT Γ-point phonons, permittivity and Born charges with their ground state (8 atoms, 147 k-points, further k-points of its own for the field's response): 54 s on 16 vCPUs (AMD EPYC).", "pydefect, finite-size charge corrections, 29 runs: 1 to 4 s each on 4 vCPUs, summing to 70 s.", "Its runs, timed or not, include those on the perfect crystal, and the semilocal search for the defect's structures."]}}